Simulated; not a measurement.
{"formula": "Tl2S3", "space_group": "Cmc2_1", "property": "relaxed structure and formation energy", "method": {"name": "r²SCAN+rVV10", "program": "our DFT code", "known_error": "On compounds with a large volume per atom in our tests, it missed measured formation enthalpies by 0.06 eV per atom and volumes by 1.7% on average. Its competing phases and elements may have used any of our builds. Put on one zero, their energies agreed within 0.13 meV per atom in nine of ten, but about one magnetic run in fifty ended in another state."}, "notes": ["A learned potential took the relaxation's first steps, and DFT finished it. No distortion of lower symmetry was looked for, except any that an order of spins or orbitals brings, so the crystal may be unstable against one.", "The values with spin–orbit coupling rest on a further run, with no atom moved. All the others leave it out. In our tests on six compounds, our DFT code and VASP differed by 0.01 eV per atom on average in the coupling's effect on the formation energy.", "The hull is built from a list of measured and predicted phases of these elements, in the same method. Most of those were relaxed by a learned potential and then loosely by DFT, which in a few left the potential's cell as it was.", "Without spin–orbit coupling, which lowers free atoms of Tl, Pb, Bi and Po, the cohesive energy is too high.", "A label such as Tl1 counts that element's sites, in the structure's order.", "The formation energy is relative to hcp Tl and orthorhombic S₈.", "Without spin–orbit coupling, a narrow gap in r²SCAN+rVV10 of a compound of Sb, Te, Hg or Tl can be too wide as well as too narrow."], "structure": {"cell": {"a": 6.942, "b": 10.314, "c": 7.269}, "sites": [["Tl", "4a", 0, 0.0722, 0], ["Tl", "4a", 0, 0.4074, 0.1892], ["S", "4a", 0, 0.2806, 0.6382], ["S", "8b", 0.2357, 0.3176, 0.8079]], "relaxed_in": "r²SCAN+rVV10", "before_relaxation": {"source": "a calculated one, made by putting other elements into a structure from the Materials Project or the Crystallography Open Database and relaxing it with the learned potential PET-OMat", "space_group": "Cmc2_1", "cell": {"a": 7.277, "b": 10.348, "c": 7.509}, "sites": [["Tl", "4a", 0, 0.079, 0], ["Tl", "4a", 0, 0.4062, 0.1949], ["S", "4a", 0, 0.2834, 0.6427], ["S", "8b", 0.2277, 0.322, 0.803]]}}, "values": {"formation_energy_eV_per_atom": -0.254, "energy_above_hull_meV_per_atom": 14, "cohesive_energy_eV_per_atom": 3.04, "band_gap_eV": 0.85, "gap_is_direct": false, "least_direct_gap_eV": 0.91, "density_g_per_cm3": 6.44, "volume_Å3_per_atom": 26.02, "magnetic_order": "none", "formation_energy_with_spin_orbit_eV_per_atom": -0.196, "band_gap_with_spin_orbit_eV": 0.76, "least_direct_gap_with_spin_orbit_eV": 0.82, "dimensions_of_bonding": 3, "is_polar": true, "nearest_neighbours_Å": {"S–S": 2.08, "Tl–S": 3.08}, "neighbours": {"Tl1": "7 S at 3.11 to 3.49 Å [1 more S at 3.78 Å]", "Tl2": "8 S at 3.08 to 3.52 Å [2 more S at 3.99 Å]", "S1": "2 S at 2.08 Å (103° apart) and 3 Tl (1 at 3.24, 1 at 3.40 and 1 at 3.52 Å)", "S2": "1 S at 2.08 Å and 6 Tl at 3.08 to 3.49 Å"}, "shortest_distances_of_other_pairs_Å": {"Tl–Tl": 3.72}, "lowest_mixture_of_other_formulas": [{"formula": "TlS", "space_group": "I4/mcm", "share_of_atoms": 0.533, "formation_energy_eV_per_atom": -0.329, "structure_is_from": "the Materials Project"}, {"formula": "Tl2S5", "space_group": "P2_12_12_1", "share_of_atoms": 0.467, "formation_energy_eV_per_atom": -0.2, "structure_is_from": "the Materials Project"}], "energy_above_that_mixture_meV_per_atom": 14}, "notes_on_the_results": {"notes": ["Through its 7 S, Tl1 shares faces with 2 Tl, edges with 7 Tl, and corners with 11 Tl. Through its 8 S, Tl2 shares faces with 4 Tl, edges with 5 Tl, and corners with 11 Tl.", "Another structure of this formula, one built by analogy with a form of Tl₂Te₃, in space group Cc, lies 35 meV per atom above the crystal.", "No moments survive from a start with parallel spins.", "The band gap is indirect, from a point near k = (0, 1, 0.27) to the zone-boundary point k = (0, 1, 0). At their nearest, the two edges' k-points lie 0.23 Å⁻¹ apart. The least direct gap lies at the zone-boundary point k = (0, 1, 0). Here k is in the reciprocal axes of the conventional cell."]}, "run_times": {"relaxation_and_ground_state": ["Our DFT code, r²SCAN+rVV10 single point, 2 runs (10 atoms): 4 s (48 k-points) and 13 s (45 k-points, spin-polarised) on 4 vCPUs.", "Our DFT code, r²SCAN+rVV10 relaxation, 2 runs (10 atoms): 11 s (144 k-points, 2 steps) and 15 s (45 k-points, 11 steps) on 4 vCPUs.", "Our DFT code, r²SCAN+rVV10 single point with band energies, 3 runs (10 atoms, 96 k-points): from 9 s (bands at 15 k-points) to 89 s (bands at 107 k-points) on 4 vCPUs (AMD EPYC), summing to 1.8 min.", "Our DFT code, r²SCAN+rVV10+SOC single point with band energies (10 atoms, 48 k-points, bands at 12 k-points): 31 s on 4 vCPUs (Intel Xeon 6975P-C).", "Together these used 12 vCPU-minutes."]}}